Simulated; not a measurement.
{"title": "GaH(g) → GaH*, on GaN(0001)-2×2 with Ga adatoms", "sort": "adsorption of a growth species", "process": "epitaxy on GaN from the vapour, or its doping, pretreatment or contamination", "equation": "GaH(g) → GaH*", "surface": "GaN(0001)-2×2 with Ga adatoms: the face that ends in Ga, with one adatom over a second-layer atom (the T4 site) and one rest atom in each 2×2 unit. It is clean. In the equation, * marks a group on the surface.", "molecules": ["gallium monohydride"], "series": [{"series": "adsorption of a growth species, as the reaction changes (crystal: GaN; face: (0001)-2×2 with metal adatoms; cover: none)", "what_changes": "the reaction", "here": "GaH(g) → GaH*"}, {"series": "adsorption of a growth species, as the crystal changes (reaction: GaH(g) → GaH*; face: (0001)-2×2 with metal adatoms; cover: none)", "what_changes": "the crystal", "here": "GaN"}, {"series": "adsorption of a growth species, as the face changes (reaction: GaH(g) → GaH*; crystal: GaN; cover: none)", "what_changes": "the face", "here": "(0001)-2×2 with metal adatoms"}], "method": {"slab": "The slab has 8 atomic layers, and was built at the bulk's r²SCAN+rVV10 lattice constants. Its lowest two layers are held, as is the underside's ending of H on three dangling bonds in four and BF₃ on the fourth. The top's reconstruction and cover were chosen, and weren't tested against others. For this record DFT relaxed all but the 45 held atoms of the slab's 120 (Ga₅₁B₃N₄₈H₉F₉), in a periodic cell of 11.01 by 11.01 Å at 120° (1.05 nm²) that is 27.5 Å high.", "dft": "Plane-wave PAW DFT in our DFT code, with a cutoff of 570 eV (around which the plane waves fade out), a 2×2 mesh of k-points shifted from Γ by 0.5 and 0.5 of a step, Gaussian smearing of 0.02 eV and a dipole correction. Each gas is one molecule in a box, at the same cutoff. Structures were converged on r²SCAN+rVV10's own forces, to 0.03 eV/Å unless a doubt says otherwise, by our optimiser, in which a learned potential only chooses the next point. Each energy is then a single point with a search for lower electronic states, magnetic ones included. The values in HSE06-D3(BJ), rev-vdW-DF2, RPBE and ωB97M-V are such single points on r²SCAN+rVV10's structures, and not those methods' own minima or saddles. RPBE has no dispersion term, so can put a state that dispersion binds, as it does a large adsorbed molecule, far too high.", "search": "Where a state's sites or forms were searched, that was done with the potential PET-MAD (PET-MAD-S 1.6, learned from r²SCAN without spin), with D3(BJ) added. DFT relaxed the lowest few, and its lowest is given, passing over any that were seen to have split or swapped atoms. A lower form may exist."}, "known_errors": ["This sort of step hasn't been checked against measurements. Where 17 of our saddles' energies from the gas were set against experiments, mostly for small molecules on silicon and metals, r²SCAN+rVV10 was off by 0.38 eV on average (70% of their mean size), and too low in 16. On the same structures the error was 0.30 eV (55%) in rev-vdW-DF2, 0.28 eV (51%) in RPBE.", "On our structures, mostly of non-metals, VASP's single points repeated 133 of r²SCAN+rVV10's barriers to 0.008 eV on average (1% of their mean size), and 159 reaction energies to 0.012 eV (1%). A finer k-mesh moved such values by under 0.01 eV on average (under 1%), and by 0.17 eV at most.", "Energies are electronic ones, extrapolated to no smearing, with no zero-point, thermal or entropy terms and no spin–orbit coupling. They hold for this slab and coverage, and the slab's size wasn't varied for this case."], "values": [{"quantity": "adsorption energy", "definition": "The energy with the molecule in the lowest place that was found, less that of the surface and the molecule apart, so it's negative where it binds. No path from the gas was calculated.", "eV": {"r²SCAN+rVV10": -2.95, "HSE06-D3(BJ)": -2.95, "rev-vdW-DF2": -2.49, "RPBE": -2.05, "ωB97M-V": -2.58}, "agreement": "The slab's 4 methods with dispersion agree on the sign, and span 0.46 eV, or 16% of r²SCAN+rVV10's value. RPBE, without dispersion, has the same sign as r²SCAN+rVV10."}], "states": {"about": "All of these are r²SCAN+rVV10's, unless a key names another method. An atom's number is its place in the cell, and a bonded neighbour is any atom within about 1.3 times the sum of the covalent radii, which at a saddle can be a mere contact. A slab's gap and edges are those of the whole thin slab at its k-points, surface states and underside included, so they aren't the material's own. Those points omit Γ, so they can overstate even the slab's gap, and serve only to compare states. Where a molecule has no bound empty level, its LUMO is a state of its box. The dipole is the whole cell's, and is positive where its positive end is on top.", "each": [{"state": "the surface", "formula": "Ga₅₁B₃N₄₈H₉F₉", "forms_relaxed_by_dft": 1, "gap_eV": {"r²SCAN+rVV10": 1.21, "HSE06-D3(BJ)": 1.7}, "band_edges_from_the_vacuum_eV": {"r²SCAN+rVV10": {"highest_filled": -4.92, "lowest_empty": -3.71}, "HSE06-D3(BJ)": {"highest_filled": -5.02, "lowest_empty": -3.32}}, "dipole_e_Å": 1.11}, {"state": "GaH in the gas", "formula": "GaH", "bonded_neighbours_Å": {"Ga1": "H2 1.67", "H2": "Ga1 1.67"}, "bader_charges_e": {"Ga1": 0.51, "H2": -0.51}, "homo_lumo_gap_eV": {"r²SCAN+rVV10": 3.02, "HSE06-D3(BJ)": 3.52}}, {"state": "GaH on the surface", "formula": "Ga₅₂B₃N₄₈H₁₀F₉", "forms_relaxed_by_dft": 5, "bonded_neighbours_Å": {"Ga121": "H122 1.56, Ga8 2.44, Ga119 2.49, Ga4 2.94, Ga6 2.94", "H122": "Ga121 1.56"}, "bader_charges_e": {"Ga121": 0.33, "H122": -0.34}, "gap_eV": {"r²SCAN+rVV10": 1.21, "HSE06-D3(BJ)": 1.68}, "band_edges_from_the_vacuum_eV": {"r²SCAN+rVV10": {"highest_filled": -4.92, "lowest_empty": -3.71}, "HSE06-D3(BJ)": {"highest_filled": -5.01, "lowest_empty": -3.34}}, "dipole_e_Å": 1.12, "positions_Å": "Ga4 6.42 1.64 16.47; Ga6 3.71 3.21 16.47; Ga8 6.40 4.73 16.50; Ga119 4.51 1.45 18.23; Ga121 5.74 3.59 18.56; H122 5.71 3.52 20.12"}]}, "run_times": ["relaxations with the learned potential PET-MAD and D3(BJ) (122 atoms): 60 s on 8 vCPUs (Intel Xeon).", "r²SCAN+rVV10 relaxation in our DFT code, with the learned potential PET-MAD choosing the steps, 6 runs (120 to 122 atoms): 162 to 1,068 s each on 16 vCPUs (AMD EPYC, Intel Xeon).", "r²SCAN+rVV10 single point in our DFT code, with a search for lower electronic states, 6 runs (120 to 122 atoms): 213 to 1,190 s each on 16 vCPUs (AMD EPYC, Intel Xeon).", "rev-vdW-DF2 single point in our DFT code, with a search for lower electronic states, 2 runs (120 to 122 atoms): 195 to 252 s each on 16 vCPUs (AMD EPYC).", "RPBE single point in our DFT code, with a search for lower electronic states, 2 runs (120 to 122 atoms): 199 to 352 s each on 16 vCPUs (AMD EPYC, Intel Xeon).", "HSE06-D3(BJ) single point in our DFT code, with a search for lower electronic states (120 atoms): 34 s on one H200.", "ωB97M-V single point in our DFT code, with a search for lower electronic states (120 atoms): 62 s on one H200.", "r²SCAN+rVV10 relaxation of a molecule in our DFT code, with the learned potential PET-MAD choosing the steps (2 atoms): 35 s on 8 vCPUs (AMD EPYC).", "r²SCAN+rVV10 single point of a molecule in our DFT code, with a search for lower electronic states (2 atoms): 52 s on 8 vCPUs (AMD EPYC).", "rev-vdW-DF2 single point of a molecule in our DFT code, with a search for lower electronic states (2 atoms): 16 s on 8 vCPUs (AMD EPYC).", "RPBE single point of a molecule in our DFT code, with a search for lower electronic states (2 atoms): 9 s on 8 vCPUs (AMD EPYC).", "HSE06-D3(BJ) single point of a molecule in our DFT code, with a search for lower electronic states (2 atoms): 16 s on 8 vCPUs (AMD EPYC).", "ωB97M-V single point of a molecule in our DFT code, with a search for lower electronic states (2 atoms): 58 s on 8 vCPUs (AMD EPYC).", "HSE06-D3(BJ) single point in our DFT code, with a search for lower electronic states (122 atoms): 28 s on one H100.", "ωB97M-V single point in our DFT code, with a search for lower electronic states (122 atoms): 67 s on one H100."]}